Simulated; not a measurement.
{"formula": "Fe5B3", "space_group": "I4/mcm", "property": "surface energy and work function", "of": {"face": "(0 0 1)", "terminations": ["B, with 2 Fe at 1.03 Å beneath it as cut", "2 Fe, with FeB2 at 1.45 Å beneath it as cut"]}, "method": {"name": "r²SCAN on a slab", "program": "dft", "known_error": "In our r²SCAN tests on four faces of Fe and Ni, work functions were 0.25 to 1.0 eV too low, and Fe's mean surface energy matched measurement; other magnets' are untested."}, "notes": ["The slab was started in the crystal's magnetic order, and no other was tried at the face.", "The surface stress is rough: in our test on one face of a metal, it went from 0.8 to 1.9 N/m with the mesh and the thickness.", "The moments are sizes, for each element's outermost atoms, however deep those lie. Each is within a sphere whose radius is about 0.4 of its atom's shortest bond, so a change in that bond at the face changes the value by that alone.", "The cut breaks 41.5 Fe–Fe (2.38 to 2.75 Å) and 34.6 Fe–B (2.24 to 2.48 Å) bonds per nm², for the two new faces together.", "The slab's two sides differ, so its energy and stress are their means, and any pair of numbers is in the order of the terminations.", "The slab is bare and stoichiometric. A learned potential (PET-OMat) chose its cut and starting positions, from which r²SCAN relaxed it, with its middle held. A reconstruction may have been missed, and no other thickness was tried.", "The remaining notes are on the crystal's structure and ground state.", "r²SCAN puts the magnetic metals Cr, Fe and Co too low in energy beside many of their compounds, so one that has been made can seem unstable, most of all where that element is among its competing phases.", "r²SCAN can give a metal moments that are too large, or that the real one lacks, and can choose the wrong order."], "caution": "Some of these results are doubtful; see the notes after them.", "values": {"mean_surface_energy_J_per_m2": 2.63, "work_function_eV": [5.28, 4.31], "mean_tensile_surface_stress_averaged_over_directions_N_per_m": 1.0, "outer_atoms_move_out_from_slab_middle_A": [{"B": -0.45}, {"Fe": -0.04}], "moment_within_spheres_of_topmost_atoms_μB": [{"Fe": 2.07}, {"Fe": 2.61}], "their_moment_within_spheres_in_the_crystal_μB": [{"Fe": 2.4}, {"Fe": 2.4}]}, "structure": {"cell": {"a": 5.377, "c": 9.922}, "sites": [["Fe", "4c", 0, 0, 0], ["Fe", "16l", 0.1705, 0.6705, 0.1466], ["B", "4a", 0, 0, 0.25], ["B", "8h", 0.3819, 0.8819, 0]], "relaxed_in": "r²SCAN", "starting_structure": "a calculated one, made by putting other elements into a structure from the Materials Project or the Crystallography Open Database and relaxing it with the learned potential PET-OMat", "slab": {"atoms": 48, "thickness_A": 14.9, "surface_cell": {"a": 5.38, "b": 5.38, "gamma": 90.0}}}, "ground_state": {"method": "r²SCAN", "program": "dft", "energy_above_hull_meV_per_atom": 12, "magnetic_order": "ferromagnetic"}, "notes_on_the_results": {"notes": ["The crystal itself has a stress across the face that comes to 0.6 N/m, so the surface stress may be off by about as much.", "Another cut of this face gives 2.56 J/m²."]}, "run_times": {"this_property": ["The learned potential PET-OMat, first guess at the structure, which DFT may not use (16 atoms): 10 s on 4 vCPUs (AMD EPYC).", "The learned potential PET-OMat, screening and relaxations of candidate slabs, 5 runs: from 40 s (at most 96 atoms, 1 face) to 3.1 min (at most 96 atoms, 12 faces) on 16 vCPUs (AMD EPYC), summing to 6.7 min.", "r²SCAN relaxation in a fixed cell (48 atoms, 49 k-points, spin-polarised, cell with vacuum, 5 steps): 6 s on one H100 GPU.", "r²SCAN relaxation in a fixed cell, 3 runs (spin-polarised, cell with vacuum): from 60 s (48 atoms, 36 k-points, 5 steps) to 10 min (96 atoms, 28 k-points, 7 steps) on 16 vCPUs (AMD EPYC), summing to 15 min.", "r²SCAN single point (48 atoms, 121 k-points, spin-polarised, cell with vacuum): 4.8 min on 4 vCPUs (Intel Xeon 6975P-C).", "r²SCAN single point, 4 runs (spin-polarised): from 66 s (16 atoms, 1,694 k-points) to 4.4 min (96 atoms, 64 k-points, cell with vacuum) on 16 vCPUs, summing to 11 min.", "r²SCAN single point, 3 runs (spin-polarised): from 4 s (16 atoms, 1,458 k-points) to 13 s (96 atoms, 55 k-points, cell with vacuum) on one H100 GPU, summing to 24 s.", "r²SCAN relaxation in a fixed cell, 2 runs (spin-polarised, cell with vacuum): 3.4 min (48 atoms, 42 k-points, 6 steps) and 6.0 min (96 atoms, 18 k-points, 5 steps) on 16 vCPUs (Intel Xeon).", "r²SCAN single point, 4 runs (spin-polarised): from 2.2 min (16 atoms, 1,386 k-points) to 8.2 min (96 atoms, 45 k-points, cell with vacuum) on 16 vCPUs (Intel Xeon), summing to 22 min.", "Together these used 17 vCPU-hours and 30 s of an H100.", "These runs were for 6 cuts of its faces together."]}}